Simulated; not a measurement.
{"formula": "LiLa2VO6", "space_group": "P-1", "property": "infrared spectrum", "method": {"name": "r²SCAN, from the harmonic vibrations at Γ and the Born charges", "program": "dft", "known_error": "In our tests of r²SCAN on 200 measured infrared and Raman lines of 41 crystals, half of the frequencies were within 1.6% and nine in ten within 7%, soft ones worst, but no intensity was compared with a measurement."}, "notes": ["By symmetry, the optical modes are 30Ag, seen in Raman spectra alone; and 27Au, seen in infrared spectra alone.", "Only a few kinds of bond are examined in naming a mode's motion, so it may also stretch others.", "The lines are at their harmonic, transverse frequencies. Stability away from Γ wasn't calculated. Intensities are areas, averaged over directions and for a mole of the formula as it's written. A relative one has the largest as 100, and is null where symmetry forbids the line. Only the main shares of the kinetic energy are given.", "The remaining notes are on the crystal's structure and ground state.", "In a chromate or an alkali metal's vanadate, the gap in r²SCAN can be too wide, as four were by 15 to 23% in our tests."], "caution": "Some of these results are doubtful; see the notes after them.", "values": {"infrared_active_lines": 27, "strongest_line_cm-1": 882, "its_intensity_km_per_mol": 1060, "total_intensity_km_per_mol": 7786, "highest_polar_longitudinal_frequency_cm-1": 947, "lines": [{"frequency_cm-1": 68, "symmetry": "Au", "relative_intensity": 6, "raman_active": false, "kinetic_energy": "O 38%, V 31%, La 26%", "motion": "shifts VO₄ groups"}, {"frequency_cm-1": 101, "symmetry": "Ag", "relative_intensity": null, "raman_active": true, "kinetic_energy": "La 50%, O 29%"}, {"frequency_cm-1": 102, "symmetry": "Au", "relative_intensity": 6, "raman_active": false, "kinetic_energy": "O 36%, La 31%, V 26%", "motion": "shifts VO₄ groups"}, {"frequency_cm-1": 111, "symmetry": "Ag", "relative_intensity": null, "raman_active": true, "kinetic_energy": "La 91%"}, {"frequency_cm-1": 115, "symmetry": "Ag", "relative_intensity": null, "raman_active": true, "kinetic_energy": "La 97%"}, {"frequency_cm-1": 117, "symmetry": "Au", "relative_intensity": 2, "raman_active": false, "kinetic_energy": "La 97%"}, {"frequency_cm-1": 120, "symmetry": "Ag", "relative_intensity": null, "raman_active": true, "kinetic_energy": "La 70%, O 19%"}, {"frequency_cm-1": 133, "symmetry": "Ag", "relative_intensity": null, "raman_active": true, "kinetic_energy": "O 47%, V 40%", "motion": "shifts VO₄ groups"}, {"frequency_cm-1": 135, "symmetry": "Au", "relative_intensity": 1, "raman_active": false, "kinetic_energy": "La 90%"}, {"frequency_cm-1": 145, "symmetry": "Ag", "relative_intensity": null, "raman_active": true, "kinetic_energy": "La 56%, O 23%, V 16%"}, {"frequency_cm-1": 149, "symmetry": "Ag", "relative_intensity": null, "raman_active": true, "kinetic_energy": "O 78%, La 20%", "motion": "turns VO₄ groups"}, {"frequency_cm-1": 157, "symmetry": "Au", "relative_intensity": 33, "raman_active": false, "kinetic_energy": "O 43%, La 31%, V 23%", "motion": "shifts VO₄ groups"}, {"frequency_cm-1": 186, "symmetry": "Ag", "relative_intensity": null, "raman_active": true, "kinetic_energy": "O 47%, V 41%", "motion": "shifts VO₄ groups"}, {"frequency_cm-1": 186, "symmetry": "Au", "relative_intensity": 3, "raman_active": false, "kinetic_energy": "O 92%", "motion": "turns VO₄ groups"}, {"frequency_cm-1": 195, "symmetry": "Au", "relative_intensity": 12, "raman_active": false, "kinetic_energy": "O 83%", "motion": "turns VO₄ groups"}, {"frequency_cm-1": 196, "symmetry": "Ag", "relative_intensity": null, "raman_active": true, "kinetic_energy": "O 71%, La 19%"}, {"frequency_cm-1": 199, "symmetry": "Ag", "relative_intensity": null, "raman_active": true, "kinetic_energy": "La 75%, O 21%"}, {"frequency_cm-1": 203, "symmetry": "Au", "relative_intensity": 3, "raman_active": false, "kinetic_energy": "La 93%"}, {"frequency_cm-1": 207, "symmetry": "Ag", "relative_intensity": null, "raman_active": true, "kinetic_energy": "O 57%, La 29%"}, {"frequency_cm-1": 214, "symmetry": "Ag", "relative_intensity": null, "raman_active": true, "kinetic_energy": "La 63%, O 26%"}, {"frequency_cm-1": 223, "symmetry": "Au", "relative_intensity": 14, "raman_active": false, "kinetic_energy": "O 92%", "motion": "turns VO₄ groups"}, {"frequency_cm-1": 253, "symmetry": "Au", "relative_intensity": 9, "raman_active": false, "kinetic_energy": "O 98%", "motion": "stretches La–O"}, {"frequency_cm-1": 258, "symmetry": "Ag", "relative_intensity": null, "raman_active": true, "kinetic_energy": "O 98%", "motion": "stretches La–O"}, {"frequency_cm-1": 266, "symmetry": "Au", "relative_intensity": 91, "raman_active": false, "kinetic_energy": "O 90%", "motion": "stretches La–O"}, {"frequency_cm-1": 282, "symmetry": "Ag", "relative_intensity": null, "raman_active": true, "kinetic_energy": "O 98%", "motion": "stretches La–O"}, {"frequency_cm-1": 285, "symmetry": "Au", "relative_intensity": 73, "raman_active": false, "kinetic_energy": "O 92%", "motion": "stretches La–O"}, {"frequency_cm-1": 304, "symmetry": "Au", "relative_intensity": 23, "raman_active": false, "kinetic_energy": "O 85%", "motion": "bends VO₄ groups"}, {"frequency_cm-1": 306, "symmetry": "Ag", "relative_intensity": null, "raman_active": true, "kinetic_energy": "O 95%", "motion": "stretches La–O"}, {"frequency_cm-1": 315, "symmetry": "Au", "relative_intensity": 39, "raman_active": false, "kinetic_energy": "O 90%", "motion": "stretches La–O"}, {"frequency_cm-1": 325, "symmetry": "Ag", "relative_intensity": null, "raman_active": true, "kinetic_energy": "O 74%, Li 25%", "motion": "stretches La–O"}, {"frequency_cm-1": 336, "symmetry": "Au", "relative_intensity": 2, "raman_active": false, "kinetic_energy": "O 52%, Li 28%, V 20%", "motion": "bends VO₄ groups"}, {"frequency_cm-1": 342, "symmetry": "Ag", "relative_intensity": null, "raman_active": true, "kinetic_energy": "O 89%", "motion": "bends VO₄ groups"}, {"frequency_cm-1": 365, "symmetry": "Au", "relative_intensity": 0, "raman_active": false, "kinetic_energy": "O 92%", "motion": "bends VO₄ groups"}, {"frequency_cm-1": 374, "symmetry": "Au", "relative_intensity": 0, "raman_active": false, "kinetic_energy": "O 82%", "motion": "bends VO₄ groups"}, {"frequency_cm-1": 379, "symmetry": "Ag", "relative_intensity": null, "raman_active": true, "kinetic_energy": "O 58%, Li 41%"}, {"frequency_cm-1": 393, "symmetry": "Ag", "relative_intensity": null, "raman_active": true, "kinetic_energy": "O 91%", "motion": "bends VO₄ groups"}, {"frequency_cm-1": 410, "symmetry": "Au", "relative_intensity": 2, "raman_active": false, "kinetic_energy": "O 70%, Li 22%", "motion": "bends VO₄ groups"}, {"frequency_cm-1": 418, "symmetry": "Ag", "relative_intensity": null, "raman_active": true, "kinetic_energy": "O 100%", "motion": "stretches La–O"}, {"frequency_cm-1": 420, "symmetry": "Au", "relative_intensity": 28, "raman_active": false, "kinetic_energy": "Li 52%, O 40%"}, {"frequency_cm-1": 423, "symmetry": "Ag", "relative_intensity": null, "raman_active": true, "kinetic_energy": "O 99%", "motion": "stretches La–O"}, {"frequency_cm-1": 429, "symmetry": "Ag", "relative_intensity": null, "raman_active": true, "kinetic_energy": "O 70%, Li 21%", "motion": "bends VO₄ groups"}, {"frequency_cm-1": 439, "symmetry": "Au", "relative_intensity": 53, "raman_active": false, "kinetic_energy": "O 51%, Li 46%"}, {"frequency_cm-1": 444, "symmetry": "Au", "relative_intensity": 70, "raman_active": false, "kinetic_energy": "O 62%, Li 34%", "motion": "stretches La–O"}, {"frequency_cm-1": 460, "symmetry": "Ag", "relative_intensity": null, "raman_active": true, "kinetic_energy": "O 87%", "motion": "bends VO₄ groups"}, {"frequency_cm-1": 470, "symmetry": "Ag", "relative_intensity": null, "raman_active": true, "kinetic_energy": "Li 86%"}, {"frequency_cm-1": 486, "symmetry": "Ag", "relative_intensity": null, "raman_active": true, "kinetic_energy": "Li 85%"}, {"frequency_cm-1": 512, "symmetry": "Au", "relative_intensity": 10, "raman_active": false, "kinetic_energy": "Li 63%, O 35%"}, {"frequency_cm-1": 532, "symmetry": "Au", "relative_intensity": 0, "raman_active": false, "kinetic_energy": "O 98%", "motion": "stretches La–O"}, {"frequency_cm-1": 535, "symmetry": "Ag", "relative_intensity": null, "raman_active": true, "kinetic_energy": "O 98%", "motion": "stretches La–O"}, {"frequency_cm-1": 750, "symmetry": "Au", "relative_intensity": 67, "raman_active": false, "kinetic_energy": "O 68%, V 31%", "motion": "stretches V–O antisymmetrically"}, {"frequency_cm-1": 776, "symmetry": "Ag", "relative_intensity": null, "raman_active": true, "kinetic_energy": "O 65%, V 34%", "motion": "stretches V–O antisymmetrically"}, {"frequency_cm-1": 808, "symmetry": "Ag", "relative_intensity": null, "raman_active": true, "kinetic_energy": "O 69%, V 30%", "motion": "stretches V–O antisymmetrically"}, {"frequency_cm-1": 819, "symmetry": "Au", "relative_intensity": 78, "raman_active": false, "kinetic_energy": "O 67%, V 33%", "motion": "stretches V–O antisymmetrically"}, {"frequency_cm-1": 820, "symmetry": "Ag", "relative_intensity": null, "raman_active": true, "kinetic_energy": "O 63%, V 37%", "motion": "stretches V–O antisymmetrically"}, {"frequency_cm-1": 842, "symmetry": "Au", "relative_intensity": 9, "raman_active": false, "kinetic_energy": "O 96%", "motion": "stretches V–O"}, {"frequency_cm-1": 850, "symmetry": "Ag", "relative_intensity": null, "raman_active": true, "kinetic_energy": "O 94%", "motion": "stretches V–O"}, {"frequency_cm-1": 882, "symmetry": "Au", "relative_intensity": 100, "raman_active": false, "kinetic_energy": "O 65%, V 33%", "motion": "stretches V–O antisymmetrically"}]}, "structure": {"cell": {"a": 5.822, "b": 5.81, "c": 8.52, "alpha": 98.07, "beta": 100.77, "gamma": 92.75}, "sites": [["Li", "2i", 0.1648, 0.1644, 0.5003], ["La", "2i", 0.2098, 0.475, 0.8511], ["La", "2i", 0.2951, 0.0393, 0.1498], ["V", "2i", 0.2903, 0.6787, 0.4394], ["O", "2i", 0.0045, 0.7497, 0.9978], ["O", "2i", 0.0746, 0.8569, 0.3668], ["O", "2i", 0.1721, 0.4017, 0.3591], ["O", "2i", 0.3435, 0.7261, 0.6441], ["O", "2i", 0.4737, 0.2405, 0.6387], ["O", "2i", 0.4934, 0.248, 0.9929]], "relaxed_in": "r²SCAN", "starting_structure": "a measured one from the Crystallography Open Database"}, "ground_state": {"method": "r²SCAN", "program": "dft", "energy_above_hull_meV_per_atom": 0, "magnetic_order": "none"}, "notes_on_the_results": {"notes": ["The second strongest line, at 266 cm⁻¹, is 91% as strong as the strongest, so a small error could make them change places.", "The Born charges, as means over directions and each element's atoms, are 1.12 for Li, 4.16 for La, 3.36 for V and −2.13 for O. A line's dipole needn't follow from the mean Born charges, since their principal values run from 0.75 to 1.31 for Li and from −3.76 to −0.90 for O."]}, "run_times": {"this_property": ["r²SCAN DFPT Γ-point phonons, permittivity and Born charges with their ground state (20 atoms, 36 k-points, further k-points of its own for the field's response): 48 s on 16 vCPUs (AMD EPYC)."]}}